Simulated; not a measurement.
{"formula": "CeHf2MoO8", "space_group": "Cmmm", "property": "effective masses", "method": {"name": "r²SCAN+U without spin–orbit coupling or phonons, as the bare bands' conductivity masses, averaged over each edge's carriers at 300 K", "program": "The DFT code and BoltzTraP2 26.3.1"}, "notes": ["A carrier's mass is the harmonic mean over directions.", "The distance to the next band is the least at one k-point, among the states within 0.1 eV of the edge.", "The masses are averaged over magnetic domains.", "The moments are held in their order, which a real crystal may have lost at 300 K. Another order, even of nearly the same energy, can halve or double a heavy mass.", "Values are capped at 50 mₑ. A heavier mass is only rough, and the interpolation's noise can make it far too light.", "These masses can depend strongly on the U, and with the same U two codes differed by a quarter in one of our tests. Real carriers in such a crystal may hop as small polarons, which are left out.", "The remaining notes are on the crystal's structure and ground state.", "The gap in r²SCAN+U may be too narrow, but a U on Mo or W can also open a gap in a crystal that is really a metal.", "r²SCAN+U can choose the wrong magnetic order, or give one to a crystal that really has none."], "caution": "Some of these results are doubtful; see the notes after them.", "structure": {"cell": {"a": 6.911, "b": 6.924, "c": 6.557}, "sites": [["Ce", "2a", 0, 0, 0], ["Hf", "4l", 0, 0.5, 0.2564], ["Mo", "2d", 0, 0, 0.5], ["O", "4i", 0, 0.3188, 0], ["O", "4j", 0, 0.2975, 0.5], ["O", "8o", 0.2014, 0, 0.272]], "relaxed_in": "r²SCAN+U (U = 1 eV on Ce and 2.7 eV on Mo)", "starting_structure": "a calculated one from the Alexandria database"}, "values": {"electron_mass_mₑ": "over 50", "electron_masses_by_direction_mₑ": {"along c": "over 50", "along a": "over 50", "along b": "over 50"}, "electron_density_of_states_mass_mₑ": 27, "effective_density_of_conduction_states_at_300_K_per_cm3": 3.6e+21, "distance_to_the_next_conduction_band_of_its_spin_eV": 0.1, "hole_mass_mₑ": 8.6, "hole_masses_by_direction_mₑ": {"along a": 5.7, "along b": 7.3, "along c": 29}, "hole_density_of_states_mass_mₑ": 8.4, "effective_density_of_valence_states_at_300_K_per_cm3": 6.1e+20, "distance_to_the_next_valence_band_of_its_spin_eV": 0.0}, "ground_state": {"method": "r²SCAN+U", "program": "dft", "energy_above_hull_meV_per_atom": 114, "magnetic_order": "antiferromagnetic"}, "notes_on_the_results": {"notes": ["Electrons: 160 mₑ along c, 500 along a and 520 along b, with a harmonic mean of 300. Their density-of-states mass, with all bands and valleys, is 27.5 mₑ. At the edge's own wavevector, the next band of its spin lies 0.12 eV higher. Among the states within 0.1 eV of the edge, that vertical distance falls to about 0.10 eV.", "The conduction band may be cerium's 4f, which r²SCAN misplaces.", "The magnetic cell is twice as large as the crystal's primitive cell. That folds the bands, so the next band can be the same one, brought from another wavevector."], "on_the_method": {"known_error": "We have no test on magnets or on bands as narrow as its electrons' and holes', whose masses depend strongly on the functional and the U, and whose real carriers often hop as small polarons."}}, "run_times": {"this_property": ["r²SCAN+U single point with band energies, 5 runs (24 atoms, 128 k-points, spin-polarised): from 43 s (bands at 57 k-points) to 12 min (bands at 291 k-points) on 16 vCPUs (Intel Xeon), summing to 22 min.", "BoltzTraP2, band interpolation and Boltzmann transport (24 atoms, 26 bands, 351 irreducible k-points): 15 s on 4 vCPUs (AMD EPYC).", "Together these used 5.9 vCPU-hours."]}}